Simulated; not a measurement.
{"formula": "Ca4IrBi", "space_group": "C2/c", "property": "magnetic moments under pressure", "method": {"name": "r²SCAN, from cells of slightly less and more volume with the shape and atoms relaxed, at 0 K", "program": "dft", "known_error": "In our tests of r²SCAN on three strongly magnetic metals, the net moment's fall with pressure was within 12% of the measured one in two of them, but three times too small in YFe₂, and in 29 crystals whose d ln m/d ln V was 1 or more, another meta-GGA found no magnetic order in half, and typically differed by a factor of two in the rest."}, "notes": ["The values leave out spin–orbit coupling."], "caution": "Some of these results are doubtful; see the notes after them.", "structure": {"cell": {"a": 9.386, "b": 14.015, "c": 6.319, "beta": 117.31}, "sites": [["Ca", "8f", 0.1122, 0.1655, 0.0735], ["Ca", "8f", 0.2237, 0.4386, 0.317], ["Ir", "4e", 0, 0.0009, 0.25], ["Bi", "4e", 0, 0.6348, 0.25]], "relaxed_in": "r²SCAN", "starting_structure": "a calculated one from the Alexandria database"}, "values": {"log_moment_slope_with_log_volume": -2.54, "hydrostatic_bulk_modulus_GPa": 28.8}, "ground_state": {"method": "r²SCAN", "program": "dft", "energy_above_hull_meV_per_atom": 36, "magnetic_order": "ferromagnetic", "kind_of_order_is_decided_in_this_method": false}, "notes_on_the_results": {"notes": ["With 2% less and more volume (steps of 0.02 in ln V), and the shape and atoms relaxed, in the same magnetic order, the pressure changes by +0.60 and −0.55 GPa, which is a bulk modulus of 28.8 GPa. Each 1% of volume changes a by 0.40%, b by 0.36% and c by 0.42%, and the angles too.", "The integral of the spin density's size, which is 0.11 μB per atom, changes by +4.81% when squeezed and by −5.36% when stretched, so d ln m/d ln V is −2.54. The net moment changes by +0.020 and −0.019 μB per formula unit.", "Its elastic constants didn't settle whether the structure is mechanically stable, and these results are for it with its symmetry kept.", "The remaining notes are on the crystal's structure and ground state.", "The magnetic order is undecided, since a rougher run with opposed spins, which are slight within the atomic spheres, ended near or below parallel spins and wasn't followed up. DFT often gives a metal weak moments that the real one lacks, so this one's may not be real."]}, "run_times": {"this_property": ["r²SCAN relaxation in a fixed cell, 7 runs (12 atoms, 288 k-points, spin-polarised): from 55 s (1 step) to 3.9 min (4 steps) on 16 vCPUs, summing to 18 min."]}}